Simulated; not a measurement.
{"formula": "CoSi", "space_group": "P2_13", "property": "vacancy", "of": {"defect": "Si vacancy", "charge": 0}, "method": {"name": "r²SCAN supercell, relaxed in a fixed cell", "program": "dft", "known_error": "In 25 pure metals the vacancy's energy was 0.3 eV from the measured one on average and up to 1.1 eV off; no alloy or metallic compound was checked, and of magnetic compounds only two oxides, whose O vacancies were 0.3 and 0.9 eV too high."}, "notes": ["It is in a supercell of 72 atoms that repeats every 9.8 Å.", "In the compound the chemical potential of Si is at most its element's, and wherever it is lower, the vacancy costs less by as much."], "caution": "Some of these results are doubtful; see the notes after them.", "structure": {"cell": {"a": 4.383}, "sites": [["Co", "4a", 0.1043, 0.1043, 0.1043], ["Si", "4a", 0.4065, 0.4065, 0.4065]], "relaxed_in": "r²SCAN", "starting_structure": "a measured one from the Crystallography Open Database"}, "values": {"formation_energy_with_its_atom_put_in_its_element_eV": 2.31, "the_same_with_no_atom_moved_eV": 2.6, "element_as": "Si (space group Fd-3m)", "change_of_net_moment_muB": null}, "ground_state": {"method": "r²SCAN", "program": "dft", "energy_above_hull_meV_per_atom": 0, "magnetic_order": "none"}, "notes_on_the_results": {"notes": ["Relaxing moves the nearest atoms: 7 Co by 0.03 Å outwards on average; 6 Si by 0.08 Å inwards on average.", "A learned potential (PET-OMat) gave DFT its first guess, and found no other low minimum by pushing the atoms around this vacancy.", "It came out with a moment of 4.8 μB, which isn't settled, since r²SCAN gives false moments to some non-magnetic metals.", "The remaining notes are on the crystal's structure and ground state.", "Learned potentials relaxed some other structures of this formula and put them higher, and DFT didn't calculate them, so one may still be lower."]}, "run_times": {"this_property": ["The learned potential PET-OMat, relaxations of a supercell with a vacancy (71 atoms, 1 defect position): 42 s on 16 vCPUs (AMD EPYC).", "r²SCAN relaxation in a fixed cell, 3 runs (3×3×3 k-mesh): from 5.4 min (72 atoms, 4 steps) to 55 min (71 atoms, spin-polarised, 6 steps) on 16 vCPUs (AMD EPYC), summing to 70 min.", "r²SCAN single point, 4 runs: from 23 s (8 atoms, 1,944 k-points) to 11 min (71 atoms, 3×3×3 k-mesh, spin-polarised) on 16 vCPUs (AMD EPYC), summing to 26 min.", "r²SCAN single point (8 atoms, 243 k-points): 19 s on 4 vCPUs (AMD EPYC).", "r²SCAN single point (71 atoms, 6×6×6 k-mesh, spin-polarised): 97 min on 32 vCPUs (AMD EPYC).", "Together these used 78 vCPU-hours.", "Its runs, timed or not, include those on the perfect crystal, but not any shared ones behind its element's energy."]}}